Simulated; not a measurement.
{"formula": "LiCuMn2O6", "space_group": "Cm", "property": "magnetic ground state among collinear orders", "method": {"name": "r²SCAN+U (U = 1.7 eV on Mn)", "program": "dft", "known_error": "On oxides and halides with a U in our tests, it told rightly whether a magnet has a net moment or is an antiferromagnet in 158 of 184, missed measured ordered moments by 0.3 μB on average, and gave an order to 10 of 11 that really have none. Its competing phases and elements may have used any of our builds. Put on one zero, their energies agreed within 0.13 meV per atom in nine of ten, but about one magnetic run in fifty ended in another state."}, "notes": ["The moments are spins alone, and a site's is that within a sphere whose radius is about 0.4 of its atom's shortest bond.", "A label such as Mn1 counts that element's sites, in the structure's order.", "r²SCAN binds monovalent Cu in oxides too weakly against divalent Cu and the metal, by about 0.1 eV for each Cu atom in our test against measurement. So it makes Cu₂O unstable against CuO and Cu, though the real one is stable.", "In our tests on oxides, the gap in r²SCAN with a U missed measured ones by 0.5 eV on average, and was about as often too wide as too narrow."], "caution": "Some of these results are doubtful; see the notes after them.", "values": {"magnetic_order": "antiferromagnetic", "kind_of_order_is_decided_in_this_method": true, "net_moment_μB_per_formula_unit": 0.0, "site_moments_μB": {"Mn1": [2.49, -2.49], "Mn2": [2.55, -2.55], "O5": [0.07, -0.07], "O6": [0.07, -0.07]}, "list_of_orders": [{"order": "the ground state's order (spins opposed in all of the Mn1–Mn1 pairs at 2.78 Å, half of the Mn1–Mn2 pairs at 5.15 Å, none at 5.58 Å and all of the Mn1–Mn1 pairs at 5.67 Å)", "energy_meV_per_magnetic_atom": -12.6}, {"order": "spins opposed in all of the Mn1–Mn1 pairs at 2.78 Å, half of the Mn1–Mn2 pairs at 5.15 Å, none at 5.58 Å and none of the Mn1–Mn1 pairs at 5.67 Å", "energy_meV_per_magnetic_atom": -12.3}, {"order": "spins opposed in all of the Mn1–Mn1 pairs at 2.78 Å, half of the Mn1–Mn2 pairs at 5.15 Å, all at 5.58 Å and all of the Mn1–Mn1 pairs at 5.67 Å", "energy_meV_per_magnetic_atom": -9.7}, {"order": "parallel spins", "energy_meV_per_magnetic_atom": 0}]}, "structure": {"cell": {"a": 16.015, "b": 2.777, "c": 5.671, "beta": 106.39}, "sites": [["Li", "2a", 0, 0, 0], ["Cu", "2a", 0.2945, 0, 0.4506], ["Mn", "2a", 0.6183, 0, 0.4094], ["Mn", "2a", 0.9744, 0, 0.513], ["O", "2a", 0.0971, 0, 0.6185], ["O", "2a", 0.1221, 0, 0.2005], ["O", "2a", 0.4651, 0, 0.7246], ["O", "2a", 0.4906, 0, 0.2932], ["O", "2a", 0.7396, 0, 0.5587], ["O", "2a", 0.8516, 0, 0.3514]], "relaxed_in": "r²SCAN+U (U = 1.7 eV on Mn)", "starting_structure": "a calculated one from the Alexandria database"}, "ground_state": {"method": "r²SCAN+U", "program": "dft", "energy_above_hull_meV_per_atom": 82}, "notes_on_the_results": {"notes": ["By their coarse meshes of k-points, the list's energies can be several meV off.", "Spins are opposed in all of the Mn1–Mn1 pairs at 2.78 Å and in all of the Mn2–Mn2 pairs at 2.78 Å. The spins form (111) layers 1.1 to 1.3 Å apart, two up and two down.", "This is the lowest state found from 13 collinear starts. The list's distances and energies, per Mn, are from rougher runs with fewer k-points, on the structure relaxed from parallel spins. With the two compared states relaxed and with the full k-points, this state lies 15.3 meV per Mn below parallel spins. The list leaves out further states, from −9.3 up."]}}